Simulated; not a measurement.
{"formula": "CuSn(NH3)2(OH)6", "space_group": "P-1", "property": "band gap", "method": {"name": "HSE06, without phonons or spin–orbit coupling, but for the values that name the coupling", "program": "dft", "known_error": "In our tests on nine magnetic oxides of copper, HSE06's gap was always wider than the measured one, by 1.4 eV on average."}, "notes": ["Whether the gap is direct is judged in the zone of the magnetic cell, which is twice as large as the crystal's primitive cell and folds its bands.", "Excitations within a partly filled d shell can absorb light far below this gap.", "That is with the moments along c, and is only an estimate, since a magnet's band edges may be other states in the two methods.", "The remaining notes are on the crystal's structure and ground state.", "r²SCAN binds monovalent Cu in oxides too weakly against divalent Cu and the metal, by about 0.1 eV for each Cu atom in our test against measurement. So it makes Cu₂O unstable against CuO and Cu, though the real one is stable.", "r²SCAN+rVV10 can choose the wrong magnetic order, or give one to a crystal that really has none."], "values": {"band_gap_eV": 4.34, "gap_type": "indirect", "least_direct_gap_eV": 4.38, "band_gap_with_spin_orbit_eV": 4.34, "sizes_of_the_largest_moments_within_atomic_spheres_μB": {"Cu": 0.73}}, "structure": {"cell": {"a": 4.8, "b": 5.536, "c": 6.584, "alpha": 107.72, "beta": 91.88, "gamma": 93.11}, "sites": [["N", "2i", 0.2541, 0.3101, 0.0541], ["H", "2i", 0.1811, 0.4747, 0.1482], ["H", "2i", 0.2313, 0.6516, 0.6261], ["H", "2i", 0.2873, 0.337, 0.9088], ["H", "2i", 0.3968, 0.9789, 0.2492], ["H", "2i", 0.4255, 0.2945, 0.548], ["H", "2i", 0.4429, 0.2932, 0.1218], ["Cu", "1a", 0, 0, 0], ["Sn", "1b", 0, 0, 0.5], ["O", "2i", 0.2108, 0.8888, 0.2161], ["O", "2i", 0.2466, 0.331, 0.6135], ["O", "2i", 0.283, 0.8329, 0.6477]], "relaxed_in": "r²SCAN+rVV10", "starting_structure": "a measured one from the Crystallography Open Database"}, "ground_state": {"method": "r²SCAN+rVV10", "program": "dft", "energy_above_hull_meV_per_atom": 17, "band_gap_eV": 1.99, "band_gap_with_spin_orbit_eV": 1.99, "magnetic_order": "antiferromagnetic"}, "notes_on_the_results": {"notes": ["Spin–orbit coupling doesn't change the gap in r²SCAN+rVV10 on this structure, and so is taken not to change HSE06's."]}, "run_times": {"this_property": ["HSE06 single point with band energies (44 atoms, 24 k-points, bands at 6 k-points, spin-polarised): 69 s on 16 vCPUs (AMD EPYC)."]}}